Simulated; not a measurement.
{"formula": "C18H18Cl2N2O2", "space_group": "P-1", "property": "refractive index and optical absorption", "method": {"name": "r²SCAN+rVV10 by independent particles, moved to HSE06's gap, without excitons, local fields, phonons or spin–orbit coupling", "program": "dft", "known_error": "In our tests on three crystals of molecules or rare-gas atoms the refractive index was 6 to 9% too high, partly because their relaxed cells are denser than the measured ones."}, "notes": ["Local fields, which are strong in a molecule or a molecular ion, would lower the index most along its bonds, and can halve the birefringence, though they hardly changed a carbonate's.", "The onsets rest on HSE06's gap, which is too narrow in such crystals, and leave out excitons, which lower a real edge and so take back much of that error, or reverse it. In our two tests, that gap lay 0.3 and 0.4 eV above the measured edge of absorption.", "Coordinates of k are in the reciprocal axes of the conventional cell.", "The remaining notes are on the crystal's structure and ground state.", "In a crystal of molecules, the gap in r²SCAN+rVV10 was typically 35 to 45% narrower than by G₀W₀ in our tests."], "caution": "The crystal's structure or ground state is in some doubt; see the notes after the results.", "values": {"refractive_index_at_long_wavelengths": 1.8, "electronic_permittivity": 3.25, "refractive_index_at_589_nm": 1.86, "refractive_index_at_589_nm_by_polarisation": {"at 19° from a": 1.68, "at 21° from b": 1.87, "at 32° from c": 2.0}, "birefringence_at_long_wavelengths": 0.289, "birefringence_at_589_nm": 0.322, "abbe_number": 21, "onset_of_direct_absorption_at_1_per_μm_eV": 4.1, "onset_above_band_gap_eV": 0.34, "onset_of_direct_absorption_at_10_per_μm_eV": 4.42, "direct_absorption_at_589_nm_per_μm": 0, "efficiency_of_an_ideal_solar_cell_0.5_μm_thick_by_direct_absorption_percent": 0.0}, "structure": {"cell": {"a": 4.207, "b": 8.692, "c": 11.758, "alpha": 70.17, "beta": 88.07, "gamma": 83.08}, "sites": [["C", "2i", 0.0214, 0.0171, 0.2266], ["C", "2i", 0.0418, 0.2223, 0.031], ["C", "2i", 0.1454, 0.0666, 0.1107], ["C", "2i", 0.1817, 0.6717, 0.9343], ["C", "2i", 0.2044, 0.8781, 0.7368], ["C", "2i", 0.3047, 0.7214, 0.8181], ["C", "2i", 0.3422, 0.3906, 0.4633], ["C", "2i", 0.3931, 0.5449, 0.3817], ["C", "2i", 0.4512, 0.3471, 0.5821], ["H", "2i", 0.0358, 0.332, 0.358], ["H", "2i", 0.098, 0.8956, 0.2898], ["H", "2i", 0.1062, 0.1886, 0.4927], ["H", "2i", 0.2577, 0.5505, 0.9976], ["H", "2i", 0.3211, -0.0155, 0.0833], ["H", "2i", 0.3059, 0.582, 0.2893], ["H", "2i", 0.412, 0.2277, 0.6465], ["H", "2i", 0.4978, 0.854, 0.6109], ["H", "2i", 0.4816, 0.6389, 0.7912], ["O", "2i", 0.3157, 0.9331, 0.6226], ["N", "2i", 0.2014, 0.2772, 0.4246], ["Cl", "2i", 0.197, 0.2884, 0.8852]], "relaxed_in": "r²SCAN+rVV10", "starting_structure": "a measured one from the Crystallography Open Database"}, "ground_state": {"method": "r²SCAN+rVV10", "program": "dft", "energy_above_hull_meV_per_atom": 232, "magnetic_order": "none"}, "notes_on_the_results": {"notes": ["Every transition is moved up by 0.78 eV, which makes the least direct gap 3.87 eV, as in HSE06. The band gap in HSE06 is 3.77 eV, and without phonons nothing is absorbed between the two.", "The transition across r²SCAN+rVV10's least direct gap, at the zone-boundary point k = (0.5, 0, 0), is weak: its Kane energy 2|p|²/m is 0.06 eV, as a mean over polarisations. The first transition at that point whose mean Kane energy is 1 eV or more lies 0.54 eV higher.", "Some polarisation reaches 1 per μm at 3.92 eV, and at 4.41 eV all of them do, a spread of 0.49 eV. The first polarisation lies at 51° from b and the last at 35° from a, 68° apart.", "Up to 11 eV, the mean ε₂, smoothed by 0.1 eV, has peaks of 2.4 at 4.7 eV, 5.3 at 5.6 eV, 4.0 at 6.6 eV and 0.66 at 7.4 eV.", "The remaining notes are on the crystal's structure and ground state.", "Its volume ends 9% smaller and its cell's a ends 6% shorter than in the measured structure from which it began. The calculation leaves out thermal and zero-point expansion."]}, "run_times": {"this_property": ["HSE06 single point with band energies (42 atoms, 30 k-points, bands at 6 k-points): 42 s on 32 vCPUs (Intel Xeon).", "r²SCAN+rVV10 single point with independent-particle optics (42 atoms, 48 k-points, 24-point k-mesh for the optics, 163 bands, k·p interpolation between the k-points): 25 s on 16 vCPUs (AMD EPYC).", "r²SCAN+rVV10 single point with independent-particle optics (42 atoms, 48 k-points, 1 k-point for the optics, 59 empty bands): 35 s on 16 vCPUs (Intel Xeon).", "Together these used 38 vCPU-minutes."]}}